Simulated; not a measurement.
{"formula": "SrCu2Ag3", "space_group": "P6/mmm", "property": "plasma frequency and Fermi velocity", "method": {"name": "r²SCAN", "program": "The DFT code and BoltzTraP2 26.3.1", "known_error": "In our tests on 28 metals, its plasma frequencies missed the measured ones by 13% in the median and were mostly too high, most of all in the magnets Fe and FeSn, at 1.7 and 2.6 times the measured."}, "notes": ["BoltzTraP2 interpolated the bands from 896 irreducible k-points. The sums over the Fermi surface are at 300 K, without spin–orbit coupling. The plasma frequency is Drude's, unscreened. All electrons are taken to have one mean free path λ, which isn't calculated. Correlations that make electrons heavier are left out."], "structure": {"cell": {"a": 5.638, "c": 4.208}, "sites": [["Sr", "1a", 0, 0, 0], ["Cu", "2c", "1/3", "2/3", 0], ["Ag", "3g", 0.5, 0, 0.5]], "relaxed_in": "r²SCAN", "starting_structure": "a calculated one from the Open Quantum Materials Database"}, "values": {"plasma_frequency_eV": 6.27, "rms_fermi_velocity_1e5_m_per_s": 8.66, "resistivity_times_mean_free_path_1e-16_ohm_m2": 11.8, "lowest_plasma_frequency_eV": 5.4, "highest_plasma_frequency_eV": 7.72, "resistivity_times_mean_free_path_along_best_axis_1e-16_ohm_m2": 8.16, "resistivity_times_mean_free_path_along_worst_axis_1e-16_ohm_m2": 15.2}, "ground_state": {"method": "r²SCAN", "program": "dft", "energy_above_hull_meV_per_atom": 73, "magnetic_order": "none"}, "notes_on_the_results": {"notes": ["The plasma frequency is 5.40 eV in the ab plane and 7.72 along c, with a root mean square of 6.27. On their own k-mesh, these sums have 0.39 states per eV and atom at the Fermi level.", "The resistivity times λ is 15.2 × 10⁻¹⁶ Ω m² in the ab plane and 8.16 along c, with a harmonic mean of 11.8."]}, "run_times": {"this_property": ["r²SCAN single point with band energies, 2 runs (6 atoms, 490 k-points): 13 s (bands at 60 k-points) and 15 s (bands at 171 k-points) on 4 vCPUs (AMD EPYC).", "r²SCAN single point with band energies, 5 runs (6 atoms, 490 k-points): from 8 s (bands at 360 k-points) to 14 s (bands at 896 k-points) on 16 vCPUs (AMD EPYC), summing to 57 s.", "BoltzTraP2, band interpolation and Boltzmann transport, 4 runs (6 atoms): from 10 s (3 bands, 60 irreducible k-points) to 18 s (4 bands, 896 irreducible k-points) on 4 vCPUs (AMD EPYC), summing to 53 s.", "Together these used 21 vCPU-minutes."]}}